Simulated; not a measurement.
{"formula": "La2Pd6Au", "space_group": "P-3m1", "property": "electric field gradients and quadrupole couplings", "method": {"name": "r²SCAN", "program": "our DFT code", "known_error": "These runs use's own PAW data, which differ from the ground state's."}, "notes": ["The gradients are for atoms at rest. Vzz is the tensor's principal value of largest size. A coupling is the size of eQVzz/h, for the isotope's tabulated quadrupole moment Q (Stone, IAEA, INDC(NDS)-0833, 2021).", "Spin–orbit coupling is left out, which can move the gradients at and beside Au. In our tests it moved some heavy elements' by next to nothing, and Bi's in Bi₂Se₃ by over half."], "caution": "Some of these results are doubtful; see the notes after them.", "structure": {"cell": {"a": 5.7, "c": 6.282}, "sites": [["La", "2d", "1/3", "2/3", 0.1831], ["Pd", "6i", 0.1741, 0.8259, 0.6721], ["Au", "1a", 0, 0, 0]], "relaxed_in": "r²SCAN", "starting_structure": "a calculated one from the Alexandria database"}, "values": {"sites": {"La": {"Vzz_1e21_V_per_m2": 0.92, "asymmetry": 0.0, "isotope": "139La", "quadrupole_coupling_size_MHz": 4.58, "highest_NQR_line_MHz": 0.982}, "Pd": {"Vzz_1e21_V_per_m2": 10.2, "asymmetry": 0.99, "isotope": "105Pd", "quadrupole_coupling_size_MHz": 163, "highest_NQR_line_MHz": 43.1}, "Au": {"Vzz_1e21_V_per_m2": -20.7, "asymmetry": 0.0, "Vzz_axis": "along c", "isotope": "197Au", "quadrupole_coupling_size_MHz": 274, "highest_NQR_line_MHz": 137}}}, "ground_state": {"method": "r²SCAN", "program": "our DFT code", "energy_above_hull_meV_per_atom": 62, "magnetic_order": "none"}, "notes_on_the_results": {"notes": ["By Löwdin's projections in our DFT code, Au's d orbitals hold 9.67 electrons, and dxy + dx²−y² − (dxz + dyz)/2 − dz² is +0.04, with z along the axis of Vzz. These counts move charge from anions to cations, so they compare only between sites with like neighbours, and to about 0.03 electron. A positive imbalance makes Vzz more positive, but uneven p orbitals, which aren't counted, often outweigh it.", "The gradient at Pd is what is left of large parts that cancel. In our repeats of gradients over 0.3 × 10²¹ V/m² that passed our other checks, our DFT code's and VASP's sizes differed by over a quarter at 3 of 36 sites of Pd.", "The gradient at Au is less sure than the known error says. Those of linear gold(I) were 11 to 38% too small, and those of square-planar gold(III) up to 1.9 mm/s off, most of all where the measured one is near zero.", "At La and Pd, a coarser mesh of k-points may change the gradient by up to a quarter, or by 0.04 × 10²¹ V/m² where it is small.", "Where the asymmetry is near 1, Vzz's sign and axis say little."]}, "run_times": {"this_property": ["Our DFT code, r²SCAN single point with electric field gradients (9 atoms, 2,925 k-points): 3.5 min on 4 vCPUs (Intel Xeon).", "Our DFT code, r²SCAN single point with electric field gradients on a coarser k-mesh as a check (9 atoms, 1,152 k-points): 1.8 min on 4 vCPUs (Intel Xeon).", "Our DFT code, r²SCAN single point (9 atoms, 600 k-points): 45 s on 4 vCPUs (Intel Xeon).", "Together these used 24 vCPU-minutes."]}}